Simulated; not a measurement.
{"formula": "Ba2AgNi3F12", "space_group": "C2/m", "property": "magnetic ground state among collinear orders", "method": {"name": "r²SCAN+U (U = 2.4 eV on Ni)", "program": "dft", "known_error": "On oxides and halides with a U in our tests, it told rightly whether a magnet has a net moment or is an antiferromagnet in 158 of 184, missed measured ordered moments by 0.3 μB on average, and gave an order to 10 of 11 that really have none. Its competing phases and elements may have used any of our builds. Put on one zero, their energies agreed within 0.13 meV per atom in nine of ten, but about one magnetic run in fifty ended in another state."}, "notes": ["The moments are spins alone, and a site's is that within a sphere whose radius is about 0.4 of its atom's shortest bond.", "A label such as Ni1 counts that element's sites, in the structure's order."], "caution": "Some of these results are doubtful; see the notes after them.", "values": {"magnetic_order": "ferrimagnetic", "kind_of_order_is_decided_in_this_method": true, "net_moment_μB_per_formula_unit": 1.0, "magnetisation_T": 0.046, "site_moments_μB": {"Ag": -0.55, "Ni1": -1.72, "Ni2": 1.73, "F2": 0.06, "F4": -0.07}, "list_of_orders": [{"order": "the ground state's order (spins opposed in all of the Ag–Ni2 pairs at 3.46 Å, none of the Ni2–Ni2 pairs at 3.57 Å and none of the Ag–Ni1 pairs at 3.62 Å)", "energy_meV_per_magnetic_atom": -7.1}, {"order": "spins opposed in half of the Ag–Ni2 pairs at 3.46 Å, none of the Ni2–Ni2 pairs at 3.57 Å and half of the Ag–Ni1 pairs at 3.62 Å", "energy_meV_per_magnetic_atom": -5.7}, {"order": "spins opposed in half of the Ag–Ni2 pairs at 3.46 Å, all of the Ni2–Ni2 pairs at 3.57 Å and all of the Ag–Ni1 pairs at 3.62 Å", "energy_meV_per_magnetic_atom": -5.3}, {"order": "Ag opposed to Ni (spins opposed in all of the Ag–Ni2 pairs at 3.46 Å, none of the Ni2–Ni2 pairs at 3.57 Å and all of the Ag–Ni1 pairs at 3.62 Å)", "energy_meV_per_magnetic_atom": -2.9}, {"order": "parallel spins", "energy_meV_per_magnetic_atom": 0}]}, "structure": {"cell": {"a": 11.837, "b": 7.143, "c": 7.249, "beta": 123.72}, "sites": [["Ag", "2a", 0, 0, 0], ["Ba", "4i", 0.3947, 0, 0.6452], ["Ni", "2c", 0, 0, 0.5], ["Ni", "4e", 0.25, 0.25, 0], ["F", "4i", 0.1577, 0, 0.4895], ["F", "4i", 0.325, 0, 0.0119], ["F", "8j", 0.0694, 0.2172, 0.7187], ["F", "8j", 0.16, 0.1962, 0.1663]], "relaxed_in": "r²SCAN+U (U = 2.4 eV on Ni)", "starting_structure": "a calculated one from the Alexandria database"}, "ground_state": {"method": "r²SCAN+U", "program": "dft", "energy_above_hull_meV_per_atom": 79}, "notes_on_the_results": {"notes": ["By their coarse meshes of k-points, the list's energies can be several meV off.", "The crystal's relaxation moved far from the starting structure.", "The crystal's relaxation began in space group R-3m with 18 atoms in the primitive cell, and didn't keep that symmetry.", "Spins are opposed in all of the Ag–Ni2 pairs at 3.46 Å and in none of the Ni2–Ni2 pairs at 3.57 Å.", "This is the lowest state found from 17 collinear starts. The list's distances and energies, per Ag or Ni atom, are from rougher runs with fewer k-points, on the structure relaxed from parallel spins. With the full k-points, and relaxed only where that promised a gain, this state lies 7.1 meV per Ag or Ni atom below parallel spins. Relaxing this order promised next to no gain, so its structure is the one to which the parallel start relaxed. The list leaves out further states, from −5.3 up.", "The crystal has moments on Ag, which has no U, and in our tests on such compounds the gap in r²SCAN+U was typically a third of HSE06's."]}}